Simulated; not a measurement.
{"formula": "Cd2TeSe", "space_group": "R3m", "property": "electric field gradients and quadrupole couplings", "method": {"name": "r²SCAN+rVV10", "program": "dft", "known_error": "In our tests on 74 crystals, 83 quadrupole couplings of various elements lay typically 10% from the measured ones, and within 25% four times in five, though small ones can be far off."}, "notes": ["The gradients are for atoms at rest. Vzz is the tensor's principal value of largest size. A site's number counts its element's sites in the structure's order.", "Spin–orbit coupling is left out, which can move the gradients at and beside Te. In our tests it moved some heavy elements' by next to nothing, and Bi's in Bi₂Se₃ by over half.", "The remaining notes are on the crystal's structure and ground state.", "Without spin–orbit coupling, a narrow gap in r²SCAN+rVV10 of a compound of Sb, Te, Hg or Tl can be too wide as well as too narrow.", "With spin–orbit coupling a gap in r²SCAN+rVV10 is usually too narrow, so it needn't be nearer the real one than the gap without."], "values": {"sites": {"Cd1": {"Vzz_1e21_V_per_m2": -0.92, "asymmetry": 0.0, "Vzz_axis": "along c (towards a neighbouring Se)"}, "Cd2": {"Vzz_1e21_V_per_m2": 0.57, "asymmetry": 0.0, "Vzz_axis": "along c (towards a neighbouring Te)"}, "Te": {"Vzz_1e21_V_per_m2": 6.33, "asymmetry": 0.0}, "Se": {"Vzz_1e21_V_per_m2": -3.39, "asymmetry": 0.0}}}, "structure": {"cell": {"a": 4.462, "c": 21.862}, "sites": [["Cd", "3a", 0, 0, 0], ["Cd", "3a", 0, 0, 0.4894], ["Te", "3a", 0, 0, 0.6184], ["Se", "3a", 0, 0, 0.1207]], "relaxed_in": "r²SCAN+rVV10", "starting_structure": "a calculated one from the Alexandria database"}, "ground_state": {"method": "r²SCAN+rVV10", "program": "dft", "energy_above_hull_meV_per_atom": 19, "magnetic_order": "none"}, "run_times": {"this_property": ["r²SCAN+rVV10 single point with electric field gradients (4 atoms, 338 k-points): 12 s on 4 vCPUs (AMD EPYC)."]}}